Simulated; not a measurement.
{"formula": "CuAlSeS", "space_group": "Cc", "property": "electronic permittivity and Born charges", "method": {"name": "HSE06 perturbation theory, with the ions held, on the structure from r²SCAN", "program": "dft", "known_error": "In our tests of HSE06 on 19 crystals without moments, the electronic permittivity was typically 2% from the measured one, and at worst 35% too low."}, "notes": ["Those differ slightly, which adds to the error of any difference between the runs, and can by itself fail a check.", "The indices and the reflectance, at normal incidence, hold well below the gap and above the vibrations, and the polarisability is by Clausius and Mossotti's relation. A single permittivity is a mean over directions, and the single index and the reflectance follow from the mean electronic permittivity. The principal indices are listed lowest first, and the birefringence is their spread.", "Tensors have x along a and y in the plane of a and b, and a Born tensor is that of the atom at its site's listed position, with a row for each direction of the field.", "The structure's stability wasn't tested in HSE06.", "The remaining notes are on the crystal's structure and ground state.", "r²SCAN puts Cu's and Ag's filled d levels too high, so such a compound's gap is typically 0.6 to 1.1 eV too narrow, and can close."], "values": {"electronic_permittivity": 5.92, "refractive_index": 2.43, "principal_refractive_indices": [2.416, 2.437, 2.447], "birefringence": 0.031, "reflectance_below_the_gap": 0.174, "electronic_polarisability_Å3_per_formula_unit": 11.8, "electronic_permittivity_tensor": [[5.94, 0, 0.07], [0, 5.94, 0], [0.07, 0, 5.88]], "born_charges_e": [{"site": "Cu", "mean": 0.77, "tensor": [[0.8, 0.03, -0.03], [-0.07, 0.79, -0.09], [-0.06, -0.09, 0.72]]}, {"site": "Al", "mean": 2.61, "tensor": [[2.57, -0.08, 0.02], [0.08, 2.57, 0], [0.01, -0.03, 2.69]]}, {"site": "Se", "mean": -1.59, "tensor": [[-1.6, 0.12, -0.4], [0.07, -1.59, 0.34], [-0.36, 0.3, -1.58]]}, {"site": "S", "mean": -1.79, "tensor": [[-1.77, -0.07, 0.41], [-0.13, -1.78, 0.46], [0.41, 0.46, -1.83]]}]}, "structure": {"cell": {"a": 7.699, "b": 7.698, "c": 6.584, "beta": 125.29}, "sites": [["Cu", "4a", 0, 0.1403, 0], ["Al", "4a", 0.0209, 0.3812, 0.5003], ["Se", "4a", 0.1401, 0.1245, 0.7501], ["S", "4a", 0.1361, 0.3801, 0.2506]], "relaxed_in": "r²SCAN", "starting_structure": "a calculated one from the Open Quantum Materials Database"}, "ground_state": {"method": "r²SCAN", "program": "dft", "energy_above_hull_meV_per_atom": 5, "magnetic_order": "none"}, "notes_on_the_results": {"notes": ["The field's first k-mesh was too coarse, so HSE06's response is from a finer one."]}, "run_times": {"this_property": ["HSE06 single point (8 atoms, 32 k-points): 20 s on 16 vCPUs (AMD EPYC).", "HSE06 DFPT permittivity and Born charges with their ground state (8 atoms, 32 k-points): 6.8 min on 16 vCPUs (AMD EPYC).", "HSE06 DFPT permittivity and Born charges with their ground state (8 atoms, 5×5×5 k-mesh, 6×6×6 k-mesh for the field's response in a reduced basis, 800-point k-mesh for the sum of the electric susceptibility, 18-point k-mesh for the exact exchange in that response): 15 min on 32 vCPUs (AMD EPYC).", "r²SCAN DFPT permittivity and Born charges with their ground state (8 atoms, 32 k-points): 1.7 min on 4 vCPUs (AMD EPYC).", "r²SCAN DFPT permittivity and Born charges with their ground state (8 atoms, 100 k-points, further k-points of its own for the field's response): 33 s on 16 vCPUs (AMD EPYC).", "Together these used 10 vCPU-hours."]}}